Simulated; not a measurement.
{"material": "amorphous Si₇₀Ba₂₀Y₁₀ oxynitride with 16% N", "nominal_atomic_percent": {"Ba": 7.63, "N": 9.89, "O": 51.94, "Si": 26.71, "Y": 3.82}, "how_its_cells_were_made": "The learned potential PET-MAD-S 1.6 cooled 6 melts of about 101 atoms (starting temperature 3900 to 4200 K) at 87 to 93 K/ps, with its pressure corrected to DFT's, to 45% of their starting temperature, and then to 300 K in a few ps. VASP, in r²SCAN+rVV10 without spin, then relaxed each glass's atoms and volume at 0 K. Springs kept the hot anions from pairing. So fast a quench leaves more disorder than a real glass has, and the composition may really crystallise or unmix.", "cell": "Number 6 of 6. One cell's values scatter about the glass's.", "atoms_in_the_cell": {"Ba": 8, "N": 10, "O": 53, "Si": 27, "Y": 4}, "structure": {"method": "A learned potential's quench, last relaxed in r²SCAN+rVV10 by our DFT code.", "cubic_cell_side_angstrom": 11.436, "positions_angstrom": {"Ba": [[11.09, 10.73, 2.7], [8.47, 9.64, 8.61], [2.98, 3.18, 3.56], [3.65, 6.51, 9.39], [8.38, 5.45, 8.15], [11.43, 5.99, 2.59], [4.8, 6.94, 2.27], [9.43, 2.85, 0.82]], "N": [[1.22, 9.04, 6.58], [0.74, 10.44, 8.46], [7.21, 7.2, 1.03], [1.81, 0.74, 10.38], [2.48, 2.6, 6.35], [1.2, 0.21, 5.76], [2.28, 2.79, 0.96], [7.65, 2.67, 2.8], [10.27, 7.57, 7.63], [9.27, 1.03, 4.33]], "O": [[10.4, 7.88, 10.25], [5.14, 2.94, 5.78], [7.91, 0.34, 6.75], [11.41, 2.56, 5.26], [5.96, 10.55, 9.59], [8.62, 0.25, 1.82], [4.34, 4.28, 7.55], [9.1, 2.57, 8.54], [9.01, 6.36, 2.87], [6.62, 3.52, 9.28], [4.22, 7.8, 4.84], [8.65, 9.11, 2.3], [11.16, 5.58, 9.22], [0.08, 1.2, 1.09], [10.23, 10.71, 6.44], [10.97, 4.88, 0.37], [7.57, 7.5, 9.61], [3.11, 6.96, 7.11], [3.67, 10.38, 5.47], [1.81, 6.92, 4.78], [6.69, 10.27, 0.75], [8.46, 10.08, 4.67], [9.48, 5.82, 5.66], [6.01, 4.7, 2.98], [6.56, 0.23, 3.44], [3.14, 5.29, 1.31], [9.98, 3.73, 3.54], [4.72, 9.58, 3.16], [1.54, 9.52, 4.09], [0.3, 10.06, 11.05], [1.26, 7.74, 9.05], [6.57, 5.16, 6.11], [5.37, 8.27, 10.93], [0.14, 1.77, 7.67], [1.89, 4.73, 10.47], [3.24, 9.43, 8.7], [3.97, 5.31, 5.13], [4.29, 10.73, 0.1], [10.5, 0.64, 9.72], [9.22, 9.85, 11.4], [11.28, 3.09, 9.96], [4.95, 2.32, 2.18], [10.85, 8.0, 4.88], [4.27, 3.84, 10.71], [6.09, 9.4, 5.57], [6.61, 3.59, 0.53], [4.64, 1.57, 7.99], [7.11, 7.81, 3.75], [5.94, 5.75, 10.56], [8.31, 8.06, 6.12], [11.08, 8.33, 1.41], [8.66, 3.15, 5.78], [2.75, 0.4, 3.43]], "Si": [[3.27, 6.74, 5.59], [3.96, 2.68, 7.05], [7.89, 1.07, 3.17], [5.59, 9.9, 11.0], [8.07, 7.55, 2.36], [0.38, 10.56, 6.8], [0.49, 11.23, 9.93], [1.4, 1.6, 0.31], [1.0, 8.32, 5.11], [10.64, 8.92, 0.02], [10.56, 2.06, 8.89], [11.14, 7.2, 8.96], [1.02, 1.87, 6.29], [8.23, 10.22, 1.21], [9.82, 7.32, 6.06], [0.26, 4.61, 10.42], [4.7, 9.35, 4.74], [2.93, 4.13, 0.23], [8.94, 11.33, 5.59], [6.23, 3.31, 2.16], [5.88, 4.09, 10.59], [9.85, 2.66, 4.75], [1.78, 9.05, 8.2], [2.34, 10.92, 4.69], [5.1, 4.58, 6.11], [7.47, 8.83, 4.97], [6.71, 7.19, 10.91]], "Y": [[8.03, 4.82, 4.21], [7.23, 2.28, 7.39], [4.76, 0.11, 2.23], [3.83, 11.43, 9.34]]}}, "density": {"method": "The volume that VASP's r²SCAN+rVV10 gave after the learned potential's quench.", "known_error": "It was 4% from the measured density (root mean square) in 45 oxide glasses and dense films.", "g_per_cm3": 3.55}, "thermal_conductivity": {"method": "Calculated by the harmonic theory of Allen and Feldman, in r²SCAN+rVV10 without spin, by our plane-wave PAW DFT code. That relaxed the cell's atoms again at its volume, to 0.003 eV/Å, and found its force constants by perturbation theory, at 500 eV and Γ. They were interpolated to 4×4×4 wavevectors, with the long-ranged forces of the Born charges. A mode's diffusivity sums its couplings to the others by the heat flux, and we gave that sum's delta function a Gaussian's standard deviation of 1.3 meV, which is four spacings of the lower half of the modes. The modes have Bose–Einstein statistics, and the structure is frozen at every temperature. Anharmonicity, the long free paths of sound waves, any electrons' heat and a film's interfaces are left out.", "known_error": "It usually reads low, and it failed its check on films. For about 55 bulk oxide glasses at room temperature, it gave a median 0.8 of the measured value, and 0.65 to 1.1 for eight in ten. About a quarter of those were measured as diffusivities, which we multiplied by our own heat capacities. For 19 oxide and nitride films the median was 0.8 too, but that range was 0.5 to 1.6, and it predicted the changes between one laboratory's films no better than assuming none. In–Zn and In–Ga–Zn oxides read 0.45 to 0.75, and no oxide of Hf or Zr could be checked. Other temperatures are nearly unchecked, and the cold values can be much lower still, as Si₃N₄'s was at 100 K.", "at_300_k_w_per_m_k": 0.647, "along_x_y_and_z_at_300_k_w_per_m_k": [0.668, 0.723, 0.55], "by_temperature_w_per_m_k": {"100 K": 0.338, "150 K": 0.458, "200 K": 0.542, "250 K": 0.602, "300 K": 0.647, "400 K": 0.708, "500 K": 0.746, "600 K": 0.771}}, "dielectric_response": {"method": "Perturbation theory in r²SCAN+rVV10 by our DFT code, on a shifted 2×2×2 mesh, with the ions' part from the harmonic modes at Γ. One soft mode can dominate that part in a cell.", "known_error": "These weren't themselves checked against measurements. In 356 oxide cells both constants were a median 2% above those of a method in VASP, whose static constant erred by about 25% against measured oxides. That one was 1.6 to 1.8 times too high for five of nine films with much La or Zr, and only 0.4 to 0.6 of the four highest measured constants, those of Nb₂O₅, SrTa₂O₆, LaLuO₃ and a bismuth borate.", "electronic_dielectric_constant": 2.86, "static_dielectric_constant": 8.47, "mean_born_charges_e": {"Ba": 2.67, "N": -2.18, "O": -1.87, "Si": 3.14, "Y": 3.63}}, "run_times": ["r²SCAN+rVV10 relaxation, perturbation theory with a field and Allen–Feldman sums in our DFT code (102 atoms): 477 s on 16 vCPUs (AMD EPYC)."]}